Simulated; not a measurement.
{"formula": "NaMg2CoH8", "space_group": "P-3m1", "property": "refractive index and optical absorption", "method": {"name": "r²SCAN by independent particles, moved to HSE06's gap, without excitons, local fields, phonons or spin–orbit coupling", "program": "dft"}, "notes": ["The onsets share the error of HSE06's gap. In our tests on eight compounds of Cr, Fe, Co or Ni without moments, HSE06's gap was always wider than the measured one, by 0.5 to 2.3 eV, about as much as it lay above plain r²SCAN's.", "Coordinates of k are in the reciprocal axes of the conventional cell.", "The remaining notes are on the crystal's structure and ground state.", "The gap in r²SCAN is typically 20 to 30% too narrow, by our tests."], "caution": "Some of these results are doubtful; see the notes after them.", "structure": {"cell": {"a": 4.336, "c": 7.314}, "sites": [["Na", "1a", 0, 0, 0], ["Mg", "2d", "1/3", "2/3", 0.3585], ["Co", "1b", 0, 0, 0.5], ["H", "2d", "1/3", "2/3", 0.1129], ["H", "6i", 0.1606, 0.8394, 0.623]], "relaxed_in": "r²SCAN", "starting_structure": "a calculated one from the Alexandria database"}, "values": {"refractive_index_at_long_wavelengths": 1.85, "electronic_permittivity": 3.41, "refractive_index_at_589_nm": 1.9, "refractive_index_at_589_nm_by_polarisation": {"across c": 1.92, "along c": 1.85}, "birefringence_at_long_wavelengths": 0.075, "birefringence_at_589_nm": 0.08, "abbe_number": 23, "onset_of_direct_absorption_at_1_per_μm_eV": 3.87, "onset_above_band_gap_eV": 0.85, "onset_of_direct_absorption_at_10_per_μm_eV": 4.99, "direct_absorption_at_589_nm_per_μm": 0, "efficiency_of_an_ideal_solar_cell_0.5_μm_thick_by_direct_absorption_percent": 0.1}, "ground_state": {"method": "r²SCAN", "program": "dft", "energy_above_hull_meV_per_atom": 32, "magnetic_order": "none"}, "notes_on_the_results": {"notes": ["The shift to HSE06's gap, of 1.03 eV, is probably set by d or f levels. It would then be false for the other transitions, and this spectrum far from the real one.", "Every transition is moved up by 1.03 eV, which makes the least direct gap 3.86 eV, as in HSE06. The band gap in HSE06 is 3.03 eV, and without phonons nothing is absorbed between the two.", "The transition across r²SCAN's least direct gap, at a point near k = (0.41, 0, 0.17), is weak: its Kane energy 2|p|²/m is 0.16 eV, as a mean over polarisations (0.08 across c and 0.31 along c). The first transition at that point whose mean Kane energy is 1 eV or more lies 2.10 eV higher.", "The polarisations' onsets lie close together: their spread, from where one reaches 1 per μm to where all do, is 0.05 eV.", "Up to 11 eV, the mean ε₂, smoothed by 0.1 eV, has peaks of 2.3 at 5.5 eV, 4.4 at 6.9 eV and 7.2 at 8.0 eV.", "Sunlight (AM1.5G) offers 1.7 mA/cm² above the band gap of 3.03 eV, of which a film 500 nm thick on a mirror, with no reflection at its front, absorbs 0.0 by direct transitions. With only the radiative loss of a perfect absorber with that gap, a film's efficiency would be 0.1%. With so indirect a gap a real film also absorbs with a phonon's help, as silicon does, and could be far more efficient.", "If this gap lies between the filled and the empty d levels of Co, HSE06 may overstate it, since in pyrite it sets such levels over 1 eV farther apart than GW does (Zhang and Jiang, 2021, Front. Chem. 9, 747972). The onsets would then be too high, and the index too low."], "on_the_method": {"known_error": "In our test on pyrite, in which so large a shift was set by d levels, this method put the edge of absorption over 1 eV too high."}}, "run_times": {"this_property": ["HSE06 single point with band energies (12 atoms, 108 k-points, bands at 3 k-points): 30 s on 16 vCPUs (Intel Xeon).", "r²SCAN single point with independent-particle optics (12 atoms, 196 k-points, 62 bands, k·p interpolation between the k-points): 32 s on 4 vCPUs (Intel Xeon).", "r²SCAN single point with independent-particle optics (12 atoms, 196 k-points, 1 k-point for the optics, 23 empty bands): 12 s on 4 vCPUs (Intel Xeon).", "Together these used 11 vCPU-minutes."]}}